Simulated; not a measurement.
{"formula": "Si3N4", "space_group": "Fd-3m", "property": "cell", "units": {"volume": "Å³ per atom", "a": "Å"}, "notes": ["A calculated cell leaves out zero-point and thermal expansion, unless its method names them.", "The starting structure is a calculated one from the Open Quantum Materials Database, with 14 atoms in the primitive cell.", "A method without structure_from relaxed the crystal itself. Its time sums all of its runs on this crystal, with any search of magnetic orders. A method with structure_from starts from that ground state, whose runs its time leaves out, and so does one with relaxed_again_from, which then relaxes the crystal by its own method. Runs on elements and free atoms, which many crystals share, are mostly left out too. Machines differ, so like runs' times can differ severalfold. K-points are counted before symmetry."], "calculated": {"the local density approximation": [{"method": "LDA", "program": "our DFT code", "values": {"volume": 8.12, "a": 7.691}, "vCPU_hours": 0.029, "longest_run": "Our DFT code, LDA single point with band energies (14 atoms, 5×5×5 k-mesh, bands at 16 k-points): 7 s on 4 vCPUs (AMD EPYC)"}], "GGAs": [{"method": "AM05", "program": "VASP 6.6.1", "values": {"volume": 8.29, "a": 7.742}}, {"method": "BLYP", "program": "our DFT code", "values": {"volume": 8.61, "a": 7.841}, "vCPU_hours": 0.023, "longest_run": "Our DFT code, BLYP relaxation (14 atoms, 5×5×5 k-mesh, 6 steps): 7 s on 4 vCPUs (AMD EPYC)"}, {"method": "PBE", "program": "VASP 6.6.1", "values": {"volume": 8.44, "a": 7.789}}, {"method": "PBE", "program": "our DFT code", "values": {"volume": 8.44, "a": 7.789}, "vCPU_hours": 0.023, "longest_run": "Our DFT code, PBE single point (14 atoms, 7×7×7 k-mesh): 6 s on 4 vCPUs (AMD EPYC)"}, {"method": "PBEsol", "program": "our DFT code", "values": {"volume": 8.29, "a": 7.744}, "vCPU_hours": 0.023, "longest_run": "Our DFT code, PBEsol relaxation (14 atoms, 5×5×5 k-mesh, 7 steps): 5 s on 4 vCPUs (AMD EPYC)"}, {"method": "PBEsol", "program": "VASP 6.6.1", "values": {"volume": 8.31, "a": 7.749}}, {"method": "revPBE", "program": "our DFT code", "values": {"volume": 8.54, "a": 7.819}, "vCPU_hours": 0.027, "longest_run": "Our DFT code, revPBE relaxation (14 atoms, 5×5×5 k-mesh, 5 steps): 7 s on 4 vCPUs (AMD EPYC)"}, {"method": "RPBE", "program": "our DFT code", "values": {"volume": 8.57, "a": 7.829}, "vCPU_hours": 0.029, "longest_run": "Our DFT code, RPBE relaxation (14 atoms, 5×5×5 k-mesh, 5 steps): 10 s on 4 vCPUs (AMD EPYC)"}], "GGAs with dispersion forces": [{"method": "BEEF-vdW", "program": "VASP 6.6.1", "values": {"volume": 8.39, "a": 7.775}}, {"method": "optB86b-vdW", "program": "VASP 6.6.1", "values": {"volume": 8.39, "a": 7.775}}, {"method": "optB88-vdW", "program": "VASP 6.6.1", "values": {"volume": 8.44, "a": 7.788}}, {"method": "PBE+D3", "program": "our DFT code", "values": {"volume": 8.27, "a": 7.736}, "vCPU_hours": 0.023, "longest_run": "Our DFT code, PBE+D3 single point (14 atoms, 7×7×7 k-mesh): 6 s on 4 vCPUs (AMD EPYC)"}, {"method": "rev-vdW-DF2", "program": "VASP 6.6.1", "values": {"volume": 8.39, "a": 7.774}}, {"method": "revPBE+D3", "program": "our DFT code", "values": {"volume": 8.18, "a": 7.71}, "vCPU_hours": 0.028, "longest_run": "Our DFT code, revPBE+D3 single point with band energies (14 atoms, 5×5×5 k-mesh, bands at 33 k-points): 7 s on 4 vCPUs (AMD EPYC)"}, {"method": "rVV10", "program": "VASP 6.6.1", "values": {"volume": 8.56, "a": 7.828}}, {"method": "vdW-DF-cx", "program": "VASP 6.6.1", "values": {"volume": 8.36, "a": 7.764}}, {"method": "vdW-DF2", "program": "VASP 6.6.1", "values": {"volume": 8.74, "a": 7.881}}, {"method": "vdW-DF3-opt2", "program": "VASP 6.6.1", "values": {"volume": 8.37, "a": 7.767}}], "meta-GGAs": [{"method": "LAK", "program": "VASP 6.6.1", "values": {"volume": 8.27, "a": 7.737}}, {"method": "MS2", "program": "VASP 6.6.1", "values": {"volume": 8.22, "a": 7.722}}, {"method": "OFR2", "program": "VASP 6.6.1", "values": {"volume": 8.35, "a": 7.762}}, {"method": "revTPSS", "program": "VASP 6.6.1", "values": {"volume": 8.32, "a": 7.754}}, {"method": "r²SCAN", "program": "our DFT code", "values": {"volume": 8.25, "a": 7.73}, "vCPU_hours": 0.02, "longest_run": "Our DFT code, r²SCAN single point (14 atoms, 5×5×5 k-mesh, spin-polarised): 4 s on 4 vCPUs (Intel Xeon 6975P-C)"}, {"method": "r²SCAN", "program": "VASP 6.6.1", "values": {"volume": 8.25, "a": 7.73}}, {"method": "r²SCAN", "program": "ABINIT 10.8.3", "values": {"volume": 8.22, "a": 7.72}}, {"method": "r²SCAN+D3", "program": "our DFT code", "values": {"volume": 8.17, "a": 7.706}, "vCPU_hours": 0.022, "longest_run": "Our DFT code, r²SCAN+D3 relaxation (14 atoms, 5×5×5 k-mesh, 5 steps): 4 s on 4 vCPUs (AMD EPYC)"}, {"method": "r²SCAN+D4", "program": "our DFT code", "values": {"volume": 8.19, "a": 7.712}, "vCPU_hours": 0.03, "longest_run": "Our DFT code, r²SCAN+D4 single point with band energies (14 atoms, 5×5×5 k-mesh, bands at 33 k-points): 10 s on 4 vCPUs (AMD EPYC)"}, {"method": "r²SCAN+rVV10", "program": "our DFT code", "values": {"volume": 8.23, "a": 7.723}, "vCPU_hours": 0.031, "longest_run": "Our DFT code, r²SCAN+rVV10 single point with band energies (14 atoms, 5×5×5 k-mesh, bands at 33 k-points): 9 s on 4 vCPUs (AMD EPYC)"}, {"method": "r²SCAN-L", "program": "VASP 6.6.1", "values": {"volume": 8.28, "a": 7.739}}, {"method": "SCAN", "program": "VASP 6.6.1", "values": {"volume": 8.22, "a": 7.721}}], "hybrid functionals": [{"method": "B3LYP", "program": "our DFT code", "values": {"volume": 8.34, "a": 7.758}, "vCPU_hours": 0.13, "longest_run": "Our DFT code, B3LYP relaxation (14 atoms, 3×3×3 k-mesh, 5 steps): 14 s on 16 vCPUs (AMD EPYC)"}, {"method": "HSE06", "program": "our DFT code", "values": {"volume": 8.19, "a": 7.711}, "vCPU_hours": 0.15, "longest_run": "Our DFT code, HSE06 relaxation (14 atoms, 3×3×3 k-mesh, 5 steps): 18 s on 16 vCPUs (Intel Xeon)"}, {"method": "HSE06", "program": "VASP 6.6.1", "values": {"volume": 8.18, "a": 7.707}}, {"method": "HSE06+D3", "program": "our DFT code", "values": {"volume": 8.02, "a": 7.658}, "vCPU_hours": 0.14, "longest_run": "Our DFT code, HSE06+D3 relaxation (14 atoms, 3×3×3 k-mesh, 5 steps): 13 s on 16 vCPUs (AMD EPYC)"}, {"method": "HSEsol", "program": "our DFT code", "values": {"volume": 8.1, "a": 7.682}, "vCPU_hours": 0.2, "longest_run": "Our DFT code, HSEsol relaxation (14 atoms, 3×3×3 k-mesh, 4 steps): 23 s on 16 vCPUs (AMD EPYC)"}, {"method": "PBE0", "program": "our DFT code", "values": {"volume": 8.19, "a": 7.711}, "vCPU_hours": 0.14, "longest_run": "Our DFT code, PBE0 relaxation (14 atoms, 3×3×3 k-mesh, 4 steps): 17 s on 16 vCPUs (AMD EPYC)"}, {"method": "r²SCAN0", "program": "our DFT code", "values": {"volume": 8.1, "a": 7.682}, "vCPU_hours": 0.15, "longest_run": "Our DFT code, r²SCAN0 relaxation (14 atoms, 3×3×3 k-mesh, 5 steps): 18 s on 16 vCPUs (AMD EPYC)"}, {"method": "r²SCANh", "program": "our DFT code", "values": {"volume": 8.19, "a": 7.71}, "vCPU_hours": 0.15, "longest_run": "Our DFT code, r²SCANh relaxation (14 atoms, 3×3×3 k-mesh, 5 steps): 18 s on 16 vCPUs (Intel Xeon)"}]}}